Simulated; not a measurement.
{"formula": "RbAgPS3", "space_group": "C2/m", "property": "spin–orbit splittings at the band edges", "method": {"name": "r²SCAN with spin–orbit coupling", "program": "dft", "known_error": "In our tests on 11 semiconductors with no atom heavier than tellurium, r²SCAN's split-off energies were typically 5% under the measured ones (in Carrier and Wei, arXiv:cond-mat/0403409), while its gaps are usually too narrow, and its spin splittings have had only one test against measurement (Sakano et al., arXiv:1205.3005)."}, "notes": ["The bands, and so the gap, were made self-consistent with spin–orbit coupling, with no atom moved.", "The crystal has an inversion, which with time reversal keeps every level twofold, so no band's spins are split.", "Coordinates of k are in the reciprocal axes of the conventional cell.", "The remaining notes are on the crystal's structure and ground state.", "r²SCAN+rVV10 puts Cu's and Ag's filled d levels too high, so such a compound's gap is typically 0.6 to 1.1 eV too narrow, and can close."], "values": {"r²SCAN_gap_without_the_coupling_eV": 2.05, "r²SCAN_gap_with_the_coupling_eV": 2.05, "valence_top_at": "zone-boundary point k = (1, 0, −0.5)", "conduction_bottom_at": "near k = (0.38, 0, −0.55)", "valence_spin_splitting_meV": 0, "valence_spin_splitting_coefficient_α_eV_Å": 0, "conduction_spin_splitting_meV": 0, "conduction_spin_splitting_coefficient_α_eV_Å": 0}, "structure": {"cell": {"a": 11.937, "b": 6.913, "c": 7.965, "beta": 114.81}, "sites": [["Rb", "4i", 0.1978, 0, 0.7246], ["Ag", "4g", 0, 0.2347, 0], ["P", "4i", 0.4772, 0, 0.3464], ["S", "4i", 0.2953, 0, 0.1974], ["S", "8j", 0.0662, 0.2535, 0.3238]], "relaxed_in": "r²SCAN+rVV10", "starting_structure": "a calculated one from the Open Quantum Materials Database"}, "ground_state": {"method": "r²SCAN+rVV10", "program": "dft", "energy_above_hull_meV_per_atom": 0, "magnetic_order": "none"}, "notes_on_the_results": {"notes": ["Without the coupling, neither edge is a threefold level that lies clear of the other bands, so no split-off energy is given."]}, "run_times": {"this_property": ["r²SCAN single point, 2 runs (12 atoms): 13 s (30 k-points) and 27 s (144 k-points) on 4 vCPUs (Intel Xeon).", "r²SCAN single point with band energies, 2 runs (12 atoms, 30 k-points): 7 s (bands at 61 k-points) and 12 s (bands at 76 k-points) on 16 vCPUs (AMD EPYC).", "r²SCAN single point with band energies (12 atoms, 30 k-points, bands at 11 k-points): 11 s on 4 vCPUs (Intel Xeon).", "r²SCAN+SOC single point with band energies (12 atoms, 30 k-points, with a search for the band edges over many further k-points): 13 s on 16 vCPUs (AMD EPYC).", "Together these used 12 vCPU-minutes."]}}